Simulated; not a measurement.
{"formula": "K2ZnGeS4", "space_group": "I-4", "property": "orbital make-up of the electronic states", "method": {"name": "r²SCAN+rVV10, with Löwdin's projections of the states", "program": "our DFT code", "known_error": "In our tests on 61 crystals, our DFT code and VASP agreed within 0.05 eV on a centre and 1 point on a share nine times in ten, but another choice of orbitals often changes a share by 10 to 60% of itself, and typically moves a centre by 0.1 eV, or by 0.3 for an early metal's d and 0.7 for a metal's p."}, "notes": ["Our DFT code projects the states on free atoms' orbitals, made orthogonal by Löwdin's method, and our own script averages over energy, so counts and shares are approximate.", "A shell's centre is the mean energy of the middle 80% of its filled states, over all its element's atoms, and its marks are the means around their 10% and 90% points. Its count includes its share of the bonds, so a formally empty shell has one too.", "In our tests against measurement (in arXiv:1505.05245 and arXiv:2007.11150), r²SCAN put the d states of Zn and Cd 1.6 to 3.2 eV too high.", "Energies are from the valence-band top, and states are counted down to −17 eV. A shell may have gaps between its marks, so its centre is a mean and needn't be a level. Weight in a distant band can pull a mark far out, and the centre too.", "The shares of the highest filled and the lowest empty state are means over any states that are degenerate with them. Those within 0.3 eV can differ, since a flatter band nearby can outweigh that state.", "The rest of the states lies in shells that aren't named, such as most elements' outer s, or in no orbital, as between the atoms. At the lowest empty state it is so large that the named shells are a poor description. Most metals' empty p shells aren't projected on, so their neighbours' counts and shares take in part of that weight.", "The remaining notes are on the crystal's structure and ground state.", "The gap in r²SCAN+rVV10 is typically 20 to 30% too narrow, by our tests."], "structure": {"cell": {"a": 6.957, "c": 8.105}, "sites": [["K", "2a", 0, 0, 0], ["K", "2c", 0, 0.5, 0.25], ["Zn", "2b", 0, 0, 0.5], ["Ge", "2d", 0, 0.5, 0.75], ["S", "8g", 0.1519, 0.2677, 0.6134]], "relaxed_in": "r²SCAN+rVV10", "starting_structure": "a calculated one, made by putting other elements into a structure from the Materials Project or the Crystallography Open Database and relaxing it with the learned potential PET-OMat"}, "values": {"filled_shells": {"K 3p": {"electrons_per_atom": 6.0, "centre_eV": -12.85, "lower_mark_eV": -13.0, "upper_mark_eV": -12.4}, "Zn 3d": {"electrons_per_atom": 10.0, "centre_eV": -6.01, "lower_mark_eV": -6.3, "upper_mark_eV": -5.3}, "Ge 4s": {"electrons_per_atom": 1.2, "centre_eV": -9.86, "lower_mark_eV": -13.7, "upper_mark_eV": -5.7}, "Ge 4p": {"electrons_per_atom": 2.2, "centre_eV": null, "lower_mark_eV": null, "upper_mark_eV": -2.2}, "S 3p": {"electrons_per_atom": 4.9, "centre_eV": -1.86, "lower_mark_eV": -5.0, "upper_mark_eV": -0.5}}, "shares_within_0.3_eV_of_the_valence_band_top_percent": {"S 3p": 92, "Zn 3d": 4, "Ge 4p": 1, "the rest": 4}, "shares_within_0.3_eV_of_the_conduction_band_bottom_percent": {"S 3p": 44, "Ge 4s": 27, "Ge 4p": 1, "the rest": 28}, "shares_of_the_highest_filled_state_percent": {"S 3p": 94, "Zn 3d": 4, "the rest": 2}, "shares_of_the_lowest_empty_state_percent": {"S 3p": 28, "Ge 4s": 15, "the rest": 57}}, "ground_state": {"method": "r²SCAN+rVV10", "program": "our DFT code", "energy_above_hull_meV_per_atom": 23, "magnetic_order": "none"}, "notes_on_the_results": {"notes": ["Part of Ge 4p lies far down, among the s bands, which pull its lower mark down to −12.2 eV, and can pull its centre too, which comes out at −6.03 eV, so neither is given as a value.", "The highest energy at which K 3p holds most of the states is −12.58 eV, and the next band begins 0.30 eV above that.", "The remaining notes are on the crystal's structure and ground state.", "The crystal's relaxation began in space group C2 with 8 atoms in the primitive cell, and ended within 0.03 Å of the higher symmetry of space group I-4."]}, "run_times": {"this_property": ["Our DFT code, r²SCAN+rVV10 single point with density of states (8 atoms, 5×5×5 k-mesh, 11×11×11 k-mesh for the density of states): 65 s on 16 vCPUs (Intel Xeon)."]}}